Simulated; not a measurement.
{"formula": "Rb3VS3", "space_group": "P2_1/c", "property": "orbital make-up of the electronic states", "method": {"name": "r²SCAN+rVV10, with Löwdin's projections of the states", "program": "our DFT code", "known_error": "In our tests on 61 crystals, our DFT code and VASP agreed within 0.05 eV on a centre and 1 point on a share nine times in ten, but another choice of orbitals often changes a share by 10 to 60% of itself, and typically moves a centre by 0.1 eV, or by 0.3 for an early metal's d and 0.7 for a metal's p."}, "notes": ["Our DFT code projects the states on free atoms' orbitals, made orthogonal by Löwdin's method, and our own script averages over energy, so counts and shares are approximate.", "A shell's centre is the mean energy of the middle 80% of its filled states, over all its element's atoms, and its marks are the means around their 10% and 90% points. Its count includes its share of the bonds, so a formally empty shell has one too.", "Energies are from the valence-band top, and states are counted down to −17 eV. A shell may have gaps between its marks, so its centre is a mean and needn't be a level. Weight in a distant band can pull a mark far out, and the centre too.", "The shares of the highest filled and the lowest empty state are means over any states that are degenerate with them. Those within 0.3 eV can differ, since a flatter band nearby can outweigh that state.", "The rest of the states lies in shells that aren't named, such as most elements' outer s, or in no orbital, as between the atoms. Most metals' empty p shells aren't projected on, so their neighbours' counts and shares take in part of that weight.", "These states are calculated without spin–orbit coupling, which would split Rb 4p.", "The remaining notes are on the crystal's structure and ground state.", "Without a U, the gap in r²SCAN+rVV10 of a compound with moments on an open d shell can be several times too narrow.", "r²SCAN+rVV10 can choose the wrong magnetic order, or give one to a crystal that really has none."], "structure": {"cell": {"a": 7.908, "b": 12.934, "c": 10.309, "beta": 126.89}, "sites": [["Rb", "4e", 0.1032, 0.1398, 0.4847], ["Rb", "4e", 0.1372, 0.0757, 0.8842], ["Rb", "4e", 0.3734, 0.6853, 0.5728], ["V", "4e", 0.4392, 0.0545, 0.3495], ["S", "4e", 0.1483, 0.1578, 0.1946], ["S", "4e", 0.3644, 0.6124, 0.883], ["S", "4e", 0.3815, 0.5499, 0.2582]], "relaxed_in": "r²SCAN+rVV10", "starting_structure": "a calculated one from the Alexandria database"}, "values": {"filled_shells": {"Rb 4p": {"electrons_per_atom": 6.0, "centre_eV": -11.87, "lower_mark_eV": -12.4, "upper_mark_eV": -11.5}, "V 3d": {"electrons_per_atom": 3.7, "centre_eV": -2.01, "lower_mark_eV": -4.7, "upper_mark_eV": 0.0}, "S 3p": {"electrons_per_atom": 5.1, "centre_eV": -2.8, "lower_mark_eV": -3.8, "upper_mark_eV": -1.8}}, "shares_within_0.3_eV_of_the_valence_band_top_percent": {"V 3d": 68, "S 3p": 27, "the rest": 5}, "shares_within_0.3_eV_of_the_conduction_band_bottom_percent": {"V 3d": 65, "S 3p": 19, "the rest": 16}, "shares_of_the_highest_filled_state_percent": {"V 3d": 67, "S 3p": 29, "the rest": 4}, "shares_of_the_lowest_empty_state_percent": {"V 3d": 68, "S 3p": 15, "the rest": 17}}, "ground_state": {"method": "r²SCAN+rVV10", "program": "our DFT code", "energy_above_hull_meV_per_atom": 0, "magnetic_order": "antiferromagnetic"}, "notes_on_the_results": {"notes": ["The highest energy at which Rb 4p holds most of the states is −11.38 eV, and the next band begins 6.95 eV above that."]}, "run_times": {"this_property": ["Our DFT code, r²SCAN+rVV10 single point with density of states (28 atoms, 36 k-points, 245-point k-mesh for the density of states, spin-polarised): 12 min on 16 vCPUs (Intel Xeon)."]}}